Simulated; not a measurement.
{"formula": "NiTi4S8", "space_group": "C2/m", "property": "relaxed structure and formation energy", "method": {"name": "r²SCAN", "program": "dft", "known_error": "On magnetic metals in our tests, it missed measured formation enthalpies by 0.08 eV per atom and volumes by 2% on average. Its competing phases and elements may have used one too. Put on one zero, their energies agreed within 0.13 meV per atom in nine of ten, but about one magnetic run in fifty ended in another state."}, "notes": ["A learned potential took the relaxation's first steps, and DFT finished it. No distortion of lower symmetry was looked for, except any that an order of spins or orbitals brings, so the crystal may be unstable against one.", "The hull is built from a list of measured and predicted phases of these elements, in the same method. Most of those were relaxed by a learned potential and then loosely by DFT, which in a few left the potential's cell as it was.", "In our tests the cohesive energies of 22 transition metals missed by 0.4 eV per atom on average, and a compound carries its elements' errors in proportion.", "The states at the Fermi level are averaged over about 0.1 eV.", "A label such as Ti1 counts that element's sites, in the structure's order.", "Our list of phases has no other structure of this formula, so none was compared.", "Without a U, r²SCAN can turn an insulating sulfide or selenide with moments into a metal, as r²SCAN did GaV₄S₈ in our tests, though most such metals had no gap in HSE06 either.", "r²SCAN can give a metal moments that are too large, or that the real one lacks, and can choose the wrong order."], "structure": {"cell": {"a": 11.407, "b": 6.83, "c": 8.161, "beta": 133.81}, "sites": [["Ni", "2a", 0, 0, 0], ["Ti", "4h", 0, 0.2586, 0.5], ["Ti", "4i", 0.2599, 0, 0.0029], ["S", "4i", 0.0334, 0, 0.3257], ["S", "4i", 0.4551, 0, 0.6643], ["S", "8j", 0.2067, 0.2446, 0.1669]], "relaxed_in": "r²SCAN", "before_relaxation": {"source": "a calculated one from the Materials Project", "space_group": "C2/m", "cell": {"a": 11.401, "b": 6.834, "c": 8.169, "beta": 133.77}, "sites": [["Ni", "2a", 0, 0, 0], ["Ti", "4h", 0, 0.2566, 0.5], ["Ti", "4i", 0.2598, 0, 0.0031], ["S", "4i", 0.0343, 0, 0.3265], ["S", "4i", 0.4561, 0, 0.6653], ["S", "8j", 0.2068, 0.2447, 0.1669]]}}, "values": {"formation_energy_eV_per_atom": -1.421, "energy_above_hull_meV_per_atom": 0, "cohesive_energy_eV_per_atom": 5.04, "band_gap_eV": 0.0, "states_at_fermi_level_per_eV_per_atom": 0.33, "unenhanced_sommerfeld_coefficient_mJ_per_K2_per_mol_of_atoms": 0.77, "density_g_per_cm3": 3.67, "volume_Å3_per_atom": 17.65, "magnetic_order": "antiferromagnetic", "kind_of_order_is_decided_in_this_method": true, "net_moment_μB_per_formula_unit": 0.0, "dimensions_of_bonding": 3, "is_polar": false, "nearest_neighbours_Å": {"Ti–S": 2.39, "Ni–S": 2.4}, "neighbours": {"Ni": "6 S (4 at 2.40 and 2 at 2.41 Å) and 2 Ti at 2.95 Å [NiS₆ octahedron]", "Ti1": "6 S (2 at 2.39, 2 at 2.45 and 2 at 2.46 Å) [TiS₆ octahedron]", "Ti2": "6 S at 2.39 to 2.47 Å and 1 Ni at 2.95 Å [TiS₆ octahedron, angles 85 to 92°]", "S1": "1 Ni at 2.41 Å and 3 Ti (1 at 2.44 and 2 at 2.46 Å)", "S2": "3 Ti at 2.39 Å", "S3": "1 Ni at 2.40 Å and 3 Ti (1 at 2.42, 1 at 2.45 and 1 at 2.47 Å)"}, "shortest_distances_of_other_pairs_Å": {"Ti–Ti": 3.3}, "lowest_mixture_of_other_formulas": [{"formula": "NiTi3S6", "space_group": "R-3", "share_of_atoms": 0.769, "formation_energy_eV_per_atom": -1.395, "structure_is_from": "the Materials Project"}, {"formula": "TiS2", "space_group": "P-3m1", "share_of_atoms": 0.231, "formation_energy_eV_per_atom": -1.498, "structure_is_from": "the Materials Project"}], "energy_above_that_mixture_meV_per_atom": -2}, "notes_on_the_results": {"notes": ["Through its 6 S, Ni shares faces with 2 Ti, and corners with 12 Ti. Through its 6 S, Ti1 shares edges with 6 Ti, and corners with 4 Ni. Through its 6 S, Ti2 shares a face with 1 Ni, edges with 6 Ti, and corners with 2 Ni.", "The formation energy is relative to ferromagnetic fcc Ni, ω-Ti (lower in r²SCAN than its usual form) and orthorhombic S₈.", "The relaxed crystal is itself among the listed phases, one from the Materials Project, and the Materials Project or the COD lists a sample in its space group."]}, "run_times": {"relaxation_and_ground_state": ["r²SCAN single point, 2 runs (13 atoms): 12 s (45 k-points, spin-polarised) and 17 s (192 k-points, light settings) on 4 vCPUs (AMD EPYC).", "r²SCAN single point, 10 runs (spin-polarised): from 10 s (13 atoms, 192 k-points, light settings) to 90 s (52 atoms, 64 k-points, light settings) on 16 vCPUs, summing to 4.8 min.", "r²SCAN relaxation, 2 runs (spin-polarised): 18 s (13 atoms, 192 k-points, 6 steps) and 43 s (26 atoms, 96 k-points, 5 steps) on 16 vCPUs (AMD EPYC).", "r²SCAN single point with band energies (26 atoms, 180 k-points, bands at 162 k-points, spin-polarised): 72 s on 16 vCPUs (AMD EPYC).", "Together these used 1.9 vCPU-hours."]}}